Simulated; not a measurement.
{"formula": "K2AcReN4", "space_group": "I-4", "property": "band gap", "method": {"name": "HSE06, without phonons or spin–orbit coupling, but for the values that name the coupling", "program": "dft", "known_error": "In our tests on 150 semiconductors to which it gave 1 to 4 eV, HSE06 missed the measured gap by 0.3 eV on average, and was up to about 1 eV too narrow in ionic ones."}, "notes": ["HSE06's band edges were sought on its k-mesh, at points where the ground state's bands lie at or near their edges, and where its own levels pointed to a narrower gap. So a place that symmetry doesn't fix is usually taken from those bands, and is only rough.", "The change that spin–orbit coupling makes to the gap is from HSE06 made self-consistent with it.", "In our tests on 16 gaps under 4 eV, HSE06 with the coupling was 0.2 eV narrower than measured on average, and it can be 1 eV narrower in an ionic crystal.", "Coordinates of k are in the reciprocal axes of the conventional cell."], "structure": {"cell": {"a": 6.264, "c": 8.496}, "sites": [["K", "2a", 0, 0, 0], ["K", "2c", 0, 0.5, 0.25], ["Ac", "2b", 0, 0, 0.5], ["Re", "2d", 0, 0.5, 0.75], ["N", "8g", 0.1538, 0.3122, 0.6323]], "relaxed_in": "r²SCAN", "starting_structure": "a calculated one from the Alexandria database"}, "values": {"band_gap_eV": 2.76, "gap_type": "indirect", "valence_top_at": "near k = (0.2, 0.66, 0)", "conduction_bottom_at": "Γ", "least_direct_gap_eV": 2.85, "least_direct_gap_at": "Γ", "band_gap_with_spin_orbit_eV": 2.68, "gap_type_with_spin_orbit": "direct, or nearly so", "least_direct_gap_with_spin_orbit_eV": 2.68}, "ground_state": {"method": "r²SCAN", "program": "dft", "energy_above_hull_meV_per_atom": 26, "band_gap_eV": 2.13, "band_gap_with_spin_orbit_eV": 2.06, "magnetic_order": "none"}, "run_times": {"this_property": ["HSE06 single point with band energies, 2 runs (8 atoms, bands at 1 k-point): 16 s (3×3×3 k-mesh) and 21 s (4×4×4 k-mesh) on 16 vCPUs (Intel Xeon).", "HSE06+SOC single point with band energies (8 atoms, 3×3×3 k-mesh, bands at 1 k-point): 1.9 min on 32 vCPUs (Intel Xeon).", "Together these used 72 vCPU-minutes."]}}